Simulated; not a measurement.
{"material": "amorphous SiO₂/largely crystalline HfO₂ with an oxide layer of 75% Ca and 25% Sn", "family": "dipole layers between amorphous silica and largely crystalline hafnia", "design": {"dopant": "Sn", "codopant": "Ca", "share": 75}, "added_cations_1e14_per_cm2": {"Ca": 5.44, "Sn": 1.81}, "method": "Learned potentials made this structure. NEP89 quenched the two films, and PET-MAD relaxed them, and then, with every mass set to 25 u, melted the middle of the stack at 5000 K, held it at 3200 K for 4.5 ps, cooled it to 1400 K in 9 ps and then to 100 K, and relaxed it. r²SCAN at 500 eV (PAW, Γ point, dipole correction) then relaxed it for up to 12 steps, towards 0.12 eV/Å. Atoms tagged 0 stayed where the potentials put them, and those tagged 2 moved as one body. The undoped stacks' and crystalline oxides' values were calculated beforehand in the DFT code, with the same PAW files. A threshold shift is the vacuum step of a blank, which is the same stack with a layer of HfO₂, less this stack's.", "check_against_measurements": "This method missed its check: for six elements, differences between mean shifts were 0.32 V off, where 0.25 was allowed and predicting no change gives 0.44. That supports a large change's direction, and not its size. The other quantities are unchecked. No measured shift was compared for Ca. No measured shift was compared for Sn.", "limits": "There is no silicon channel, gate metal or fixed charge, and the layer was put at the interface by hand. The potentials have no explicit long-range electrostatics. PET-MAD's energies favour large dipoles more than r²SCAN's do, so it probably exaggerates differences between layers. The slab's free faces can set its gap. The melt's height is fixed by an assumed volume for each oxide, which the added thickness mostly repeats.", "note": "This is one small glass. Its step scatters from glass to glass by 0.6 to 1.2 V, depending on the layer, so only the mean of many is a prediction. A state's shares are as the DFT code divides it among the atoms, and another division would give other shares.", "zero_of_the_shifts": "The blank only adds HfO₂ to HfO₂, which should shift nothing, yet its vacuum step lies 0.26 ± 0.05 V from that of the stack with no layer, for an unknown cause. So the zero of these shifts is unsure by about that much, and those from the blank were mostly more negative than the measured ones.", "threshold_shift_of_all_cells_V": {"mean": -0.666, "standard_error": 0.08, "cells": 123, "mean_from_the_stack_with_no_layer": -0.394}, "r2SCAN": {"vacuum_step_hafnia_less_silica_eV": 0.359, "slab_gap_eV": 3.331, "highest_filled_state_shares": {"Si": 0.0, "O": 0.95, "Hf": 0.05, "Ca": 0.01, "Sn": 0.0}, "lowest_empty_state_shares": {"Si": 0.1, "O": 0.6, "Hf": 0.02, "Ca": 0.04, "Sn": 0.23}, "threshold_shift_V": -1.986, "largest_force_left_eV_per_angstrom": 0.108, "dopants": {"Ca": {"effective_coordination_number": 4.55, "oxygen_bond_angstrom": 2.34, "share_of_its_oxygens_on_Si": 0.46, "share_of_its_oxygens_on_Hf": 0.69}, "Sn": {"effective_coordination_number": 5.37, "oxygen_bond_angstrom": 2.043, "share_of_its_oxygens_on_Si": 0.36, "share_of_its_oxygens_on_Hf": 0.73}}, "Si_O_Si_bridges": 37, "oxygens_on_one_Si": 22, "O_O_bonds": 0}, "structure_from_the_learned_potentials": {"cell_angstrom": [10.5, 10.5, 29.0], "elements": "Si Si O O Si O O Si O Si Si Si O O O O Si Si O O O O Si O O O O O Si O Si O O O O O Si O Si O Si O O O O O O O O O Si O Si Si Si Si O Si O O O O O Si Si O O O O O O Si O O O O O O Hf O O O O O Hf O O Hf O Hf O O Hf O O O Hf Hf O Hf Hf O O Hf O O O O Hf Hf O Hf Hf Hf O O O O Hf O O O O O O O Hf O Hf Hf O O Hf O O O O Hf Hf Hf O Hf O O O Ca Ca Sn Ca Ca Ca Sn O Ca O O O O O O O O", "tags": "100111101110010111010010101001011010100111000111111010001110000100111010112212212112222221111121121222211212222121211112221111112122212121211122111111111111111111", "positions_angstrom": [[7.598, 1.425, 13.958], [10.06, 7.42, 6.507], [2.42, 7.739, 7.646], [3.662, 7.979, 9.944], [8.657, 1.917, 11.339], [0.682, 3.562, 9.629], [2.809, 7.352, 12.846], [6.4, 3.985, 7.054], [6.11, 2.919, 10.321], [2.315, 1.943, 12.096], [8.977, 2.164, 16.366], [7.18, 6.887, 6.201], [9.618, 8.591, 7.559], [2.398, 1.323, 10.6], [2.889, 2.609, 8.57], [0.977, 9.778, 10.504], [0.808, 4.372, 11.028], [7.329, 3.975, 9.864], [6.654, 5.325, 6.111], [9.914, 4.68, 11.77], [2.307, 5.9, 5.85], [6.117, 7.909, 5.47], [8.005, 7.804, 16.734], [0.992, 3.598, 7.044], [4.015, 4.581, 10.193], [8.722, 7.001, 5.642], [8.846, 7.202, 11.8], [6.251, 1.048, 8.618], [8.091, 9.01, 7.924], [4.28, 9.818, 13.262], [3.432, 8.661, 8.496], [3.749, 1.96, 12.806], [1.703, 3.435, 12.04], [0.709, 1.144, 8.491], [7.582, 0.797, 10.898], [4.889, 4.062, 7.623], [9.252, 5.852, 12.702], [2.571, 5.163, 8.324], [4.986, 8.916, 6.096], [1.411, 5.883, 10.791], [1.744, 0.343, 9.502], [1.736, 1.766, 17.679], [0.806, 8.001, 5.603], [0.138, 6.085, 7.268], [6.625, 2.439, 6.473], [5.08, 0.543, 11.071], [10.079, 1.193, 11.388], [5.049, 6.492, 12.072], [8.638, 3.054, 10.205], [7.142, 5.281, 10.703], [1.136, 0.896, 18.874], [2.778, 10.134, 8.489], [0.422, 10.455, 11.98], [1.266, 2.675, 8.379], [3.678, 4.028, 8.69], [6.469, 0.862, 6.993], [1.213, 8.331, 15.964], [4.817, 0.715, 12.695], [8.268, 10.481, 13.939], [7.447, 4.266, 8.253], [7.717, 10.283, 6.937], [4.834, 8.659, 7.702], [3.55, 8.438, 5.409], [6.214, 1.293, 10.199], [1.484, 5.181, 7.098], [7.299, 7.582, 7.687], [1.51, 0.745, 12.91], [8.129, 9.027, 9.525], [8.462, 1.269, 17.648], [5.354, 0.035, 6.068], [10.256, 1.64, 15.6], [2.321, 7.546, 6.031], [10.306, 9.211, 12.707], [10.265, 4.412, 19.359], [3.688, 4.343, 23.54], [6.134, 7.837, 23.588], [7.763, 0.603, 19.904], [6.454, 6.085, 21.776], [7.57, 0.837, 22.056], [3.879, 7.577, 15.35], [3.733, 6.082, 21.579], [2.751, 7.863, 19.865], [2.138, 6.165, 17.872], [8.987, 9.585, 21.579], [7.571, 4.336, 22.062], [8.941, 7.838, 23.536], [3.687, 0.838, 23.531], [2.322, 7.834, 22.057], [6.129, 0.833, 23.58], [4.788, 7.916, 13.56], [3.14, 9.275, 17.684], [2.343, 0.621, 19.933], [9.084, 9.465, 19.425], [10.392, 7.672, 19.156], [8.935, 0.839, 23.532], [8.13, 9.134, 17.693], [1.593, 7.058, 14.468], [10.235, 6.085, 23.165], [10.361, 1.446, 19.661], [2.322, 4.336, 22.062], [4.987, 9.583, 23.159], [6.452, 2.587, 21.773], [1.207, 9.586, 21.778], [9.124, 6.073, 19.491], [0.522, 9.963, 18.305], [6.133, 4.332, 23.591], [10.432, 6.548, 13.602], [8.981, 2.59, 21.579], [4.984, 6.084, 23.167], [2.319, 0.837, 22.06], [3.732, 2.593, 21.581], [3.83, 5.435, 16.176], [7.574, 7.835, 22.061], [4.336, 2.978, 19.244], [1.203, 6.085, 21.77], [8.278, 6.442, 17.626], [5.213, 4.966, 14.972], [3.724, 3.925, 17.502], [6.499, 0.629, 18.13], [8.939, 4.343, 23.537], [3.735, 9.583, 21.575], [1.202, 2.586, 21.77], [4.749, 6.55, 17.73], [5.182, 4.687, 19.642], [4.871, 0.976, 19.444], [6.676, 8.331, 13.034], [8.923, 2.806, 19.258], [8.0, 7.852, 20.031], [10.234, 9.584, 23.166], [3.598, 5.922, 19.41], [0.884, 7.833, 23.587], [0.878, 0.837, 23.589], [4.984, 2.586, 23.166], [9.192, 3.531, 17.249], [0.882, 4.333, 23.587], [7.789, 4.434, 19.855], [3.691, 7.836, 23.53], [1.492, 8.04, 17.972], [10.233, 2.586, 23.164], [8.566, 8.542, 13.632], [5.553, 10.387, 16.54], [3.921, 9.721, 19.557], [6.458, 9.584, 21.768], [8.981, 6.087, 21.579], [5.612, 9.061, 18.828], [6.593, 4.796, 17.691], [6.795, 7.468, 10.787], [3.347, 6.322, 11.054], [6.215, 4.483, 13.0], [10.103, 7.931, 10.141], [1.328, 0.267, 15.949], [4.978, 8.508, 16.943], [8.984, 8.006, 15.462], [1.212, 4.008, 17.657], [8.027, 5.469, 13.6], [6.17, 2.633, 18.181], [7.684, 2.25, 15.34], [2.064, 5.35, 15.233], [6.543, 7.699, 16.024], [6.042, 1.368, 13.499], [8.231, 2.447, 12.811], [2.605, 4.241, 19.894]]}, "structure_after_r2SCAN": {"cell_angstrom": [10.5, 10.5, 29.0], "elements": "Si Si O O Si O O Si O Si Si Si O O O O Si Si O O O O Si O O O O O Si O Si O O O O O Si O Si O Si O O O O O O O O O Si O Si Si Si Si O Si O O O O O Si Si O O O O O O Si O O O O O O Hf O O O O O Hf O O Hf O Hf O O Hf O O O Hf Hf O Hf Hf O O Hf O O O O Hf Hf O Hf Hf Hf O O O O Hf O O O O O O O Hf O Hf Hf O O Hf O O O O Hf Hf Hf O Hf O O O Ca Ca Sn Ca Ca Ca Sn O Ca O O O O O O O O", "tags": "100111101110010111010010101001011010100111000111111010001110000100111010112212212112222221111121121222211212222121211112221111112122212121211122111111111111111111", "positions_angstrom": [[7.604, 1.459, 13.835], [10.06, 7.42, 6.507], [2.42, 7.739, 7.646], [3.646, 7.974, 9.922], [8.671, 1.872, 11.261], [0.689, 3.555, 9.633], [2.845, 7.33, 12.781], [6.4, 3.985, 7.054], [6.117, 2.899, 10.324], [2.328, 1.935, 12.093], [8.884, 2.387, 16.163], [7.18, 6.887, 6.201], [9.618, 8.591, 7.559], [2.39, 1.324, 10.595], [2.889, 2.609, 8.57], [1.017, 9.753, 10.479], [0.821, 4.369, 11.033], [7.348, 3.932, 9.854], [6.654, 5.325, 6.111], [9.932, 4.662, 11.776], [2.307, 5.9, 5.85], [6.117, 7.909, 5.47], [7.688, 8.144, 16.531], [0.992, 3.598, 7.044], [4.014, 4.583, 10.184], [8.722, 7.001, 5.642], [8.855, 7.168, 11.677], [6.251, 1.048, 8.618], [8.091, 9.01, 7.924], [4.376, 9.719, 13.279], [3.432, 8.661, 8.496], [3.747, 1.876, 12.812], [1.744, 3.438, 12.033], [0.709, 1.144, 8.491], [7.572, 0.763, 10.86], [4.889, 4.062, 7.623], [9.213, 5.852, 12.646], [2.571, 5.163, 8.324], [4.986, 8.916, 6.096], [1.413, 5.875, 10.758], [1.749, 0.345, 9.493], [1.563, 2.154, 17.412], [0.806, 8.001, 5.603], [0.138, 6.085, 7.268], [6.625, 2.439, 6.473], [5.039, 0.498, 11.022], [10.078, 1.121, 11.3], [5.092, 6.498, 11.938], [8.66, 2.998, 10.114], [7.178, 5.233, 10.7], [0.944, 1.322, 18.627], [2.778, 10.134, 8.489], [0.447, 10.433, 11.939], [1.266, 2.675, 8.379], [3.678, 4.028, 8.69], [6.469, 0.862, 6.993], [0.985, 8.669, 15.748], [4.822, 0.612, 12.676], [8.288, 10.516, 13.807], [7.447, 4.266, 8.253], [7.717, 10.283, 6.937], [4.834, 8.659, 7.702], [3.55, 8.438, 5.409], [6.19, 1.268, 10.205], [1.484, 5.181, 7.098], [7.299, 7.582, 7.687], [1.471, 0.767, 12.902], [8.145, 9.035, 9.514], [8.346, 1.555, 17.476], [5.354, 0.035, 6.068], [10.11, 1.813, 15.355], [2.321, 7.546, 6.031], [10.397, 9.153, 12.661], [10.034, 4.86, 19.052], [3.506, 4.769, 23.299], [5.951, 8.263, 23.347], [7.565, 0.977, 19.676], [6.27, 6.511, 21.535], [7.387, 1.264, 21.815], [3.566, 7.921, 15.262], [3.55, 6.508, 21.339], [2.544, 8.289, 19.612], [2.039, 6.559, 17.624], [8.804, 10.011, 21.338], [7.388, 4.762, 21.821], [8.758, 8.264, 23.296], [3.504, 1.264, 23.29], [2.139, 8.26, 21.817], [5.946, 1.259, 23.34], [4.93, 7.706, 13.634], [2.878, 9.749, 17.432], [2.162, 1.071, 19.685], [8.858, 9.876, 19.159], [10.145, 8.038, 18.814], [8.752, 1.266, 23.291], [7.85, 9.506, 17.424], [1.481, 7.357, 14.311], [10.052, 6.511, 22.924], [10.209, 1.946, 19.408], [2.139, 4.763, 21.821], [4.804, 10.009, 22.918], [6.269, 3.014, 21.533], [1.024, 10.012, 21.537], [8.88, 6.484, 19.263], [0.331, 10.358, 18.142], [5.95, 4.758, 23.35], [10.31, 6.646, 13.568], [8.798, 3.017, 21.339], [4.801, 6.51, 22.926], [2.136, 1.263, 21.819], [3.549, 3.019, 21.34], [3.642, 5.851, 16.037], [7.391, 8.261, 21.82], [4.176, 3.372, 19.099], [1.02, 6.511, 21.53], [7.87, 6.814, 17.462], [4.983, 5.764, 14.567], [3.745, 4.282, 17.254], [6.321, 1.014, 17.91], [8.756, 4.769, 23.296], [3.552, 10.009, 21.334], [1.019, 3.012, 21.529], [4.599, 6.956, 17.551], [4.993, 5.088, 19.506], [4.693, 1.376, 19.211], [6.713, 8.303, 12.874], [8.708, 3.206, 19.003], [7.795, 8.286, 19.788], [10.051, 10.011, 22.926], [3.435, 6.35, 19.217], [0.701, 8.259, 23.346], [0.695, 1.263, 23.348], [4.801, 3.012, 22.925], [9.109, 3.793, 16.967], [0.699, 4.759, 23.347], [7.591, 4.85, 19.631], [3.508, 8.262, 23.289], [1.282, 8.419, 17.739], [10.05, 3.012, 22.923], [8.555, 8.567, 13.5], [5.309, 10.846, 16.32], [3.697, 10.151, 19.322], [6.275, 10.01, 21.527], [8.798, 6.514, 21.338], [5.369, 9.461, 18.568], [6.326, 5.183, 17.63], [6.793, 7.454, 10.712], [3.341, 6.342, 11.049], [6.153, 4.557, 12.83], [10.162, 7.899, 10.112], [1.32, 0.59, 15.708], [4.695, 8.979, 16.69], [8.782, 8.097, 15.355], [1.003, 4.406, 17.41], [7.96, 5.464, 13.502], [6.131, 3.02, 18.081], [7.558, 2.364, 15.171], [1.878, 5.651, 15.149], [6.252, 8.154, 15.698], [6.071, 1.373, 13.33], [8.276, 2.464, 12.705], [2.443, 4.642, 19.609]]}, "run_times": ["melt and quench of 2 cells with the learned potential PET-MAD, 64 runs (162 atoms): 1,901 to 6,134 s each on 4 vCPUs (AMD EPYC, Intel Xeon).", "r²SCAN relaxation, 128 runs (162 atoms): 123 to 1,045 s each on 16 vCPUs (AMD EPYC, Intel Xeon).", "HSE06 single point, 4 runs (162 atoms): 644 to 1,051 s each on 16 vCPUs (Intel Xeon)."]}